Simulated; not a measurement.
{"formula": "NbO2", "space_group": "I4_1/amd", "property": "relaxed structure and formation energy", "method": {"name": "r²SCAN", "program": "dft", "known_error": "On oxides and halides in our tests, it missed measured formation enthalpies by 0.07 eV per atom and volumes by 1% on average. Its competing phases and elements may have used any of our builds. Put on one zero, their energies agreed within 0.13 meV per atom in nine of ten, but about one magnetic run in fifty ended in another state."}, "notes": ["A learned potential took the relaxation's first steps, and DFT finished it. No distortion of lower symmetry was looked for, except any that an order of spins or orbitals brings, so the crystal may be unstable against one.", "The hull is built from a list of measured and predicted phases of these elements, in the same method. Most of those were relaxed by a learned potential and then loosely by DFT, which in a few left the potential's cell as it was.", "In our tests the cohesive energies of 22 transition metals missed by 0.4 eV per atom on average, and a compound carries its elements' errors in proportion.", "The states at the Fermi level are averaged over about 0.1 eV.", "The formation energy is relative to bcc Nb and O₂ molecules."], "values": {"formation_energy_eV_per_atom": -2.721, "energy_above_hull_meV_per_atom": 72, "cohesive_energy_eV_per_atom": 6.76, "band_gap_eV": 0.0, "states_at_fermi_level_per_eV_per_atom": 0.24, "unenhanced_sommerfeld_coefficient_mJ_per_K2_per_mol_of_atoms": 0.56, "density_g_per_cm3": 5.85, "volume_Å3_per_atom": 11.82, "magnetic_order": "none", "dimensions_of_bonding": 3, "is_polar": false, "nearest_neighbours_Å": {"Nb–O": 2.01}, "neighbours": {"Nb": "6 O (4 at 2.01 and 2 at 2.15 Å) [NbO₆ octahedron]", "O": "3 Nb (2 at 2.01 and 1 at 2.15 Å)"}, "shortest_distances_of_other_pairs_Å": {"Nb–Nb": 2.98}, "lowest_mixture_of_other_formulas": [{"formula": "Nb12O29", "space_group": "C2/m", "share_of_atoms": 0.621, "formation_energy_eV_per_atom": -2.881, "structure_is_from": "the Materials Project"}, {"formula": "Nb2O3", "space_group": "R-3", "share_of_atoms": 0.379, "formation_energy_eV_per_atom": -2.586, "structure_is_by_analogy": true}], "energy_above_that_mixture_meV_per_atom": 49}, "measured": ["Measured on NbO2 (I41/a): band gap 0.88 eV.", "Measured on NbO2 (tetragonal, I41/a): cohesive energy 6.9272 eV per atom (0 K).", "Measured on NbO2 (I41/a): density 5.9 g/cm³ (single crystal, 293 K).", "Measured on NbO2 (I41/a): density 5.9 g/cm³ (X-ray).", "Measured on NbO2 (I41/a): formation enthalpy -796.2 kJ/mol (298 K).", "Measured on NbO2 (I): formation enthalpy -794.96 kJ/mol (single crystal, 298.15 K, oxygen bomb calorimetry).", "Measured on NbO2 (I41/a): formation enthalpy -194 kcal/mol (298 K).", "Measured on NbO2 (I41/a): volume 11.69 Å³/atom (diffraction).", "Measured on NbO2 (I41/a): volume 11.72 Å³/atom (diffraction)."], "structure": {"origin_choice": 2, "cell": {"a": 4.015, "c": 8.799}, "sites": [["Nb", "4a", 0, 0.75, 0.125], ["O", "8e", 0, 0.25, 0.1191]], "relaxed_in": "r²SCAN", "before_relaxation": {"source": "a calculated one from the Alexandria database", "space_group": "I4_1/amd", "origin_choice": 2, "cell": {"a": 4.071, "c": 8.906}, "sites": [["Nb", "4a", 0, 0.75, 0.125], ["O", "8e", 0, 0.25, 0.1194]]}}, "notes_on_the_results": {"notes": ["Through its 6 O, Nb shares edges with 4 Nb, and corners with 4 Nb (Nb–O–Nb 177°).", "The crystal lies 72 meV per atom above another structure of this formula, one from the Materials Project in space group I4_1/a. That structure has a formation energy of −2.793 eV per atom and 11.7 Å³ per atom, and is listed with 24 atoms in its primitive cell. On its own mesh of k-points, that structure's gap is 0.5 eV in r²SCAN (a full calculation, which looks between those k-points, may find it up to 1 eV narrower, or closed).", "No lower state came from starting with parallel or opposed spins."]}, "run_times": {"relaxation_and_ground_state": ["The learned potential PET-MAD, first guess at the structure, which DFT may not use (6 atoms): 9 s on 4 vCPUs (Intel Xeon).", "r²SCAN single point, 11 runs: from 5 s (6 atoms, 245 k-points, spin-polarised, light settings) to 12 s (12 atoms, 128 k-points, spin-polarised, light settings) on 4 vCPUs (AMD EPYC), summing to 89 s.", "r²SCAN relaxation (6 atoms, 600 k-points, 7 steps): 10 s on 4 vCPUs (AMD EPYC).", "r²SCAN relaxation (6 atoms, 1,152 k-points, 5 steps): 8 s on 16 vCPUs (AMD EPYC).", "r²SCAN single point with band energies (6 atoms, 600 k-points, bands at 278 k-points): 19 s on 4 vCPUs (AMD EPYC).", "Together these used 11 vCPU-minutes."]}}